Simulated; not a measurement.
{"subject": "Segregation of Mg to the coincidence interface of Rh(111) with O-terminated α-quartz SiO2(0001)", "series": ["Guests at the coincidence interface of Rh(111) with O-terminated α-quartz SiO2(0001), in which the guest changes", "Mg at the interfaces of Rh (fcc), in which the other material or the faces that meet changes"], "method": "Plane-wave PAW r²SCAN, at a cutoff of 540 eV, with no spin–orbit coupling, zero-point energy or entropy. The periodic cell has 160 sites and one guest for every 0.81 nm² of the interface, 9.7 Å from its images. Its size is fixed, and its second interface, whose atoms are held, is 14.8 Å away across the Rh. The learned potential PET-MAD proposed forms at the interface from 41 starts, and from more in a second search. r²SCAN relaxed 10 of those forms, mostly the likeliest to be lowest. The perfect crystal, in a cell of 108 sites, was searched likewise. The starts had the guest both on sites and in holes, and an atom that it replaces goes to the perfect crystal. A guest beside a vacancy wasn't tried, and a large one may lie lower there. Nor was it tried on the sites of the SiO2 or inside that, where it may lie lower. Relaxations ran to 0.015 eV/Å, looser than the program's default, on 6 k-points with a Gaussian smearing of 0.25 eV. Each energy is a single point on 28 k-points, at a smearing of 0.15 eV, with a search for lower electronic states, extrapolated to no smearing. In those the program solves a few k-points and interpolates to the rest, which isn't its default, and the search's trials take a coarser mesh. The other cells' meshes are about as dense. The other methods are such single points on r²SCAN's lowest structures, scaled to their own volume of Rh: PBEsol (510 eV, lengths × 0.9943) and RPBE (510 eV, lengths × 1.0142). Neighbours are an element's atoms up to 1.25 times as far as its nearest. A segregation energy is a form's energy less that of the guest's lowest form in the perfect crystal, so a negative one means that the interface binds it. Whether the guest would dissolve or precipitate isn't tested.", "known_errors": "In our tests on 6 cases at interfaces, twice the area moved the lowest segregation energy by 0.04 eV on average (8% of the mean size, and at most 0.11 eV), and the change in the work of separation by 0.07 eV on average (8% of the mean size, and at most 0.18 eV). Harder searches on other potentials found a form over 0.05 eV lower, in the bulk or at the interface, in none of 20 random cases, and on the faces in 4 of 20. None of those tests had a compound wire or SiO2. ", "lab_check": "Too few measurements could be compared to pass or fail our segregation energies at interfaces. Against the only one, a loosely measured enthalpy at Al's interface with Al₂O₃, r²SCAN bound the guest too weakly, by 57% of the measured size.", "clean_interface": {"method": "r²SCAN", "surface_cells_of_wire_and_partner": [13, 4], "angle_between_their_shortest_lattice_vectors_deg": 13.9, "wire_strain_percent": 0, "partner_principal_strains_percent": [-1.5, -1.5], "wire_thickness_A": 14.8, "partner_thickness_A": 11.1, "wire_atoms_in_a_full_layer": 13, "wire_atoms_added_at_the_interface": 1, "wires_outer_layers": [{"atoms": 1, "spacing_from_the_partners_first_layer_A": -0.61}, {"atoms": 13, "spacing_from_the_partners_first_layer_A": 1.71}], "pairs_across_the_interface": {"Rh-O": {"shortest_A": 1.97, "within_2.5_A": {"pairs_per_nm2": 20.9, "mean_A": 2.13}}, "Rh-Si": {"shortest_A": 2.73, "within_3.04_A": {"pairs_per_nm2": 3.7, "mean_A": 2.9}}}, "parted_face": "The faces keep the interface's own arrangement or number of atoms, so they aren't both perfect.", "work_of_adhesion_against_a_perfect_face_J_m2": 3.69, "work_of_parting_one_layer_within_the_wire_J_m2": 4.72, "bonds_that_the_partners_bare_face_formed_A": {"O-O": [1.61, 1.61, 1.61, 1.61]}, "found_by": "learned potentials' searches over translations and the number of the wire's atoms, with the lowest forms relaxed in r²SCAN. The orientation and termination were chosen, and the interface was kept sharp."}, "doubts": ["Some of these results are doubtful; see the notes after them."], "in_the_perfect_crystal": [{"form": "in place of Rh", "r²SCAN": {"site_without_the_guest": {"neighbours": "12 Rh at a mean 2.69 Å", "Voronoi_volume_A3": 13.7}, "guest_to_neighbours_A": {"Rh": [2.7, 2.7, 2.7, 2.7, 2.7, 2.7, 2.7, 2.7, 2.7, 2.7, 2.7, 2.7]}, "guest_Voronoi_volume_A3": 14.0, "largest_move_of_the_host_A": 0.02, "guest_Bader_charge_e": 1.62}}], "at_the_interface": [{"form": "interstitial, 1.6 Å from the plane, towards the SiO2", "such_places_per_nm2": 1.23, "r²SCAN": {"nearest_site_of_the_clean_cell_A": 1.13, "guest_to_neighbours_A": {"O": [1.98, 2.04, 2.05, 2.13, 2.2]}, "guest_Voronoi_volume_A3": 11.1, "largest_move_of_the_host_A": 1.3, "guest_Bader_charge_e": 1.76, "segregation_energy_eV": -2.94}}, {"form": "interstitial, 1.5 Å from the plane, towards the SiO2", "such_places_per_nm2": 1.23, "r²SCAN": {"nearest_site_of_the_clean_cell_A": 1.75, "guest_to_neighbours_A": {"O": [1.9, 1.91, 2.01, 2.02]}, "guest_Voronoi_volume_A3": 11.5, "largest_move_of_the_host_A": 0.82, "guest_Bader_charge_e": 1.75, "segregation_energy_eV": -2.84}}, {"form": "off its site, 0.8 Å from the plane, towards the SiO2, with one Rh site left empty 2.0 Å away", "such_places_per_nm2": 1.23, "r²SCAN": {"site_without_the_guest": {"neighbours": "2 O at a mean 2.42 Å and 9 Rh at a mean 2.67 Å", "Voronoi_volume_A3": 13.4}, "guest_off_that_site_A": 2.02, "guest_to_neighbours_A": {"O": [1.91, 1.94, 2.03, 2.14], "Si": [2.57, 3.13]}, "guest_Voronoi_volume_A3": 12.5, "largest_move_of_the_host_A": 0.84, "guest_Bader_charge_e": 1.74, "segregation_energy_eV": -2.6}}, {"form": "interstitial, 1.5 Å from the plane, towards the SiO2", "such_places_per_nm2": 1.23, "r²SCAN": {"nearest_site_of_the_clean_cell_A": 1.36, "guest_to_neighbours_A": {"O": [1.9, 1.96, 2.03, 2.16]}, "guest_Voronoi_volume_A3": 11.6, "largest_move_of_the_host_A": 1.04, "guest_Bader_charge_e": 1.76, "segregation_energy_eV": -2.6}}, {"form": "off its site, 0.5 Å from the plane, towards the SiO2, with one Rh site left empty 1.6 Å away", "such_places_per_nm2": 1.23, "r²SCAN": {"site_without_the_guest": {"neighbours": "1 O at a mean 2.27 Å and 9 Rh at a mean 2.67 Å", "Voronoi_volume_A3": 14.5}, "guest_off_that_site_A": 1.57, "guest_to_neighbours_A": {"O": [1.97, 2.1, 2.2, 2.22], "Si": [2.68, 3.26, 3.27]}, "guest_Voronoi_volume_A3": 13.7, "largest_move_of_the_host_A": 1.16, "guest_Bader_charge_e": 1.73, "segregation_energy_eV": -2.26}}, {"form": "interstitial, 1.2 Å from the plane, towards the SiO2", "such_places_per_nm2": 1.23, "r²SCAN": {"nearest_site_of_the_clean_cell_A": 1.64, "guest_to_neighbours_A": {"O": [1.9, 2.02, 2.14, 2.2]}, "guest_Voronoi_volume_A3": 11.7, "largest_move_of_the_host_A": 0.7, "guest_Bader_charge_e": 1.71, "segregation_energy_eV": -2.18}}], "lowest_form": {"segregation_energy_eV": {"r²SCAN": -2.94, "PBEsol": -2.59, "RPBE": -2.47}, "agreement": "The methods agree on the sign. In r²SCAN, PBEsol and RPBE the interface binds the guest. They span 0.47 eV, or 16% of the largest."}, "cohesion": {"method": "The cell is parted between its two materials by 13 Å of vacuum, with a dipole correction, and relaxed. The change in the work of separation is the guest's energy on the faces less that in its lowest form at the interface (Rice and Wang's measure), so a positive one strengthens it and a negative one embrittles it. This is ideal brittle parting, with no plasticity, and it matters only as far as the guest gathers there. r²SCAN relaxed 5 of the potential's forms on the faces. Places that would also send a loosely bound Rh atom of the face to the perfect crystal aren't counted. The two materials stay joined at the cell's second interface.", "lab_check": "This sort missed its lab check, of the sign of a guest's effect on adhesion. With the guest in the lowest form that counted on either face, r²SCAN (in some cases r²SCAN+rVV10) had the right sign in 12 of 13 cases where it lowers a measured adhesion, and in 6 of 11 where it raises one (3 of 11 before we found values on oxides' faces unsound, and stopped counting them). With the guest kept on the wire's face those were 9 of 13 and 9 of 11. Most of the measurements are loose, and a bare face can be far more reactive than a real one.", "doubts": ["The bare oxygen-rich face is far more reactive than a real one, and the lowest way of pairing its oxygens wasn't searched for.", "Some of these results are doubtful; see the notes after them."], "with_the_guest_on_the_face_of_the_wire": {"form": "in place of Rh, 1.5 Å beneath the outermost plane of the face of Rh, which is only of adatoms, though open to the vacuum", "r²SCAN": {"site_without_the_guest": {"neighbours": "9 Rh at a mean 2.67 Å"}, "guest_off_that_site_A": 0.36, "guest_to_neighbours_A": {"Rh": [2.75, 2.75, 2.75, 2.75, 2.75, 2.75, 2.91, 2.91, 2.92]}, "largest_move_of_the_host_A": 0.05, "guest_Bader_charge_e": 1.56, "change_in_work_function_eV": -0.11, "segregation_energy_eV": -0.71}, "change_in_work_of_separation_eV_per_guest": {"r²SCAN": 2.23, "PBEsol": 1.7, "RPBE": 1.83}, "at_this_coverage": {"r²SCAN": {"J_m2": 0.44, "percent_of_the_clean_work": 11.1}}, "agreement": "The methods agree on the sign. In r²SCAN, PBEsol and RPBE it raises the work of this parting, which may not be the easiest. They span 0.53 eV, or 24% of the largest."}, "with_the_guest_on_the_face_of_the_other_material": "No value is given. That parting may be the easier one.", "notes_on_the_results": {"doubts": ["In r²SCAN, on the faces, the cell without the guest is magnetic, which may be an artefact.", "So its faces are metastable, and the value of a guest that disturbs them is unsure by up to about 3.2 eV.", "The clean cell has one extra Rh atom in a pocket of the oxide, which the cut leaves as a loosely bound adatom. "]}}, "structure": {"about": "The lowest form at the interface, relaxed in r²SCAN, in Å, from the guest outwards. The interface is normal to z.", "cell": [[9.406, 2.327, 0.0], [-6.718, 6.982, 0.0], [1.248, 0.172, 25.909]], "atoms": "Mg 0.00 0.00 0.00; O 1.97 0.21 -0.10; O -0.07 1.83 -0.91; O 0.00 -1.76 1.05; O -1.72 -1.13 -0.55; O -0.65 1.52 1.44; Si -0.12 2.77 0.43; Si -1.34 -2.46 0.31; Rh -0.97 0.72 -2.66; Rh 0.36 -1.63 -2.65; Rh 1.75 0.63 -2.53; Si 1.09 -1.99 2.25; Si 3.11 -0.74 0.48; Si -2.13 1.42 2.13; O 2.56 -1.78 1.62; O 1.34 3.10 1.00; O -3.15 1.47 0.83; O -2.21 -0.01 2.81; O 0.85 -0.85 3.36; Rh -2.31 -1.58 -2.53; O 2.30 1.27 2.71; O -1.01 -3.77 -0.54; O -2.35 -2.80 1.51; Rh 0.37 2.99 -2.61; O 3.59 -1.75 -0.73; O -1.08 4.01 0.27; Si 2.41 2.78 2.15; Si 1.59 0.47 3.95; Rh 3.03 -1.63 -2.65; Rh -2.95 3.38 -0.12; O 0.91 -3.46 2.83; Rh -3.68 0.70 -2.63; O 4.46 -0.10 1.11; Rh -2.39 3.01 -2.58; O -2.39 2.62 3.17; Rh -1.01 -3.95 -2.52; O 0.45 1.37 4.61; Si -4.72 1.27 0.23; Rh -1.01 -0.85 -4.75; O -4.86 0.18 -0.95; Rh 0.35 1.46 -4.78; Rh 1.68 -0.87 -4.74; Si -3.08 -0.64 4.02; Rh 4.42 0.67 -2.62; Rh -2.38 1.46 -4.74; O 2.14 3.76 3.41; O -4.90 2.78 -0.38; O -1.12 -3.25 4.54; O 2.70 0.08 5.04; Rh 0.33 -3.21 -4.72; O -2.09 -0.97 5.26; O -5.55 0.78 1.52; Si 0.07 -4.19 4.01; Rh 3.02 1.46 -4.75; Si 5.60 -0.57 2.17; Rh -3.68 -0.87 -4.76; O -4.19 0.45 4.42; Rh -1.01 3.79 -4.73; Rh -2.35 -3.19 -4.69; O -0.65 3.68 4.93; Rh 1.69 3.79 -4.67; Si 0.14 2.51 5.72; Si -1.24 -2.24 5.80; O 5.36 -2.04 2.77; O 3.61 -2.35 4.73; Rh -5.07 3.02 -2.51; Rh 3.01 -3.21 -4.75; Rh 5.72 -1.64 -2.58; Rh 4.38 -0.85 -4.73; O 5.55 0.41 3.45; O 0.24 -1.91 6.33; Si 3.46 -1.13 5.80; Rh -6.37 0.68 -2.58; Si 4.85 -3.01 3.92; Rh 0.30 -0.08 -6.93; Rh -5.05 1.47 -4.77; O -0.80 1.91 6.85; O 1.49 3.01 6.44; Rh -2.37 -0.09 -6.91; Rh -1.02 2.26 -6.93; Rh -1.04 -2.42 -6.92; O -3.35 2.03 6.33; Rh 1.66 2.24 -6.91; Si -4.64 1.32 5.70; Rh 1.65 -2.41 -6.92; Rh 3.00 -0.09 -6.91; O 2.65 -1.61 7.10; O -2.02 -2.92 7.03; O 4.92 -0.66 6.25; Si 1.18 -1.95 7.66; Si -2.27 1.87 7.51; O -5.63 2.49 5.22; Rh -3.71 2.24 -6.92; Rh -3.71 -2.42 -6.91; Si 2.64 2.56 7.51; Rh 4.35 -2.41 -6.90; Rh -5.06 -0.08 -6.94; O -5.37 0.35 6.73; O 2.47 1.11 8.19; O -2.32 0.54 8.39; O 0.46 -0.89 8.69; Rh -1.05 0.69 -9.11; O 1.30 -3.34 8.53; Rh 0.30 -1.64 -9.11; Rh 1.64 0.68 -9.11; O -3.91 -1.43 8.32; O -2.44 3.15 8.54; Rh -2.39 -1.64 -9.11; Si 5.86 -0.47 7.56; Rh 0.30 3.02 -9.11; Rh -6.41 2.25 -6.91; Rh 2.98 -1.64 -9.10; O 2.71 3.63 8.76; Rh -3.74 0.69 -9.12; Rh -2.39 3.01 -9.11; Rh -1.05 -3.97 -9.11; Rh 4.32 0.69 -9.12; Rh 7.04 -2.41 -6.92; Rh 0.16 0.88 10.29; Rh -1.16 -1.46 10.28; O 5.65 -1.66 8.66; Rh 1.53 -1.39 10.39; Rh 2.81 0.88 10.18; Rh -2.56 0.80 10.31; Rh -1.23 3.13 10.27; Rh 5.67 -1.64 -9.11; Rh -5.08 3.01 -9.12; Rh 1.43 3.19 10.31; Rh 0.13 -3.74 10.27; Rh -6.42 0.69 -9.11; Rh 4.22 -1.46 10.26; Rh -3.89 3.18 10.01; Rh -1.07 -0.86 -11.29; Rh 0.28 1.47 -11.30; Rh 1.62 -0.87 -11.31; Rh -5.28 0.85 10.28; Rh -2.42 1.46 -11.29; Rh 5.50 0.89 10.27; Rh 0.28 -3.19 -11.31; Rh 2.97 1.46 -11.31; Rh -3.75 -0.87 -11.30; Rh -1.07 3.78 -11.31; Rh -2.42 -3.20 -11.32; Rh 2.97 -3.19 -11.28; Rh 4.31 -0.87 -11.29; Rh 6.87 -1.48 10.29; Rh -5.10 1.48 -11.33; Rh -1.20 0.11 12.46; Rh 1.52 0.11 12.46; Rh 0.15 2.42 12.38; Rh 0.17 -2.24 12.46; Rh -2.52 -2.21 12.39; Rh -2.56 2.43 12.40; Rh 2.87 -2.23 12.39; Rh -3.90 0.11 12.40; Rh 2.84 2.42 12.46; Rh 4.19 0.10 12.39; Rh -5.20 2.44 12.41; Rh -7.79 1.46 -11.28; Rh 5.54 -2.24 12.47; Rh 8.24 -2.21 12.40"}, "notes_on_the_results": {"doubts": ["A form that counts at the interface moves three or more of the host's atoms by over 0.6 Å in this narrow cell, so its energy may depend on the coverage. "]}, "run_times": ["relaxations with the learned potential PET-MAD, which propose the guest's sites, 3 runs (108 to 160 atoms): 161 to 767 s each on 16 vCPUs (AMD EPYC).", "r²SCAN relaxation, 3 runs (108 to 109 atoms): 141 to 359 s each on 8 vCPUs (AMD EPYC, Intel Xeon).", "r²SCAN single point, with a search for lower electronic states, in the DFT code, 6 runs (108 to 161 atoms): 40 to 157 s each on one H100.", "r²SCAN single point, with a search for lower electronic states, in the DFT code, 6 runs (108 to 161 atoms): 371 to 3,406 s each on 16 vCPUs (AMD EPYC, Intel Xeon).", "PBEsol stresses of the perfect crystal, for its lattice, in the DFT code (1 atoms): 6 s on 16 vCPUs (AMD EPYC).", "PBEsol single point, with a search for lower electronic states, in the DFT code, 2 runs (108 to 161 atoms): 198 to 671 s each on 16 vCPUs (AMD EPYC, Intel Xeon 6975P-C).", "PBEsol single point, with a search for lower electronic states, in the DFT code, 3 runs (108 to 160 atoms): 26 to 40 s each on one H200.", "RPBE stresses of the perfect crystal, for its lattice, in the DFT code (1 atoms): 5 s on 16 vCPUs (AMD EPYC).", "RPBE single point, with a search for lower electronic states, in the DFT code, 2 runs (108 to 161 atoms): 410 to 1,073 s each on 16 vCPUs (AMD EPYC, AMD EPYC 9755).", "RPBE single point, with a search for lower electronic states, in the DFT code, 5 runs (108 to 161 atoms): 22 to 74 s each on one H100.", "r²SCAN relaxation, 13 runs (159 to 161 atoms): 18 to 70 s each on one H100.", "r²SCAN relaxation, 16 runs (160 to 161 atoms): 284 to 889 s each on 16 vCPUs (AMD EPYC, AMD EPYC 9R45, Intel Xeon).", "r²SCAN single point, with a search for lower electronic states, in the DFT code (160 atoms): 61 s on one H200.", "r²SCAN relaxation (160 atoms): 48 s on one H200.", "r²SCAN relaxation, in which at least one calculation stopped for want of memory: 681 s on 16 vCPUs (AMD EPYC).", "r²SCAN relaxation, 2 runs (159 atoms): 2,598 to 6,886 s each on 32 vCPUs (Intel Xeon).", "PBEsol single point, with a search for lower electronic states, in the DFT code, 2 runs (160 to 161 atoms): 43 to 46 s each on one H100."]}